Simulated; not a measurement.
{"formula": "LaAg2Sn2", "space_group": "C2/m", "property": "Mössbauer parameters", "of": {"nucleus": "119Sn"}, "method": {"name": "r²SCAN", "program": "dft", "known_error": "In our tests its isomer shifts missed 27 measured ones by 0.12 mm/s on average, and its splittings were typically a quarter off, and too large for tin(II)."}, "notes": ["The parameters are for atoms at rest. Velocities are for the γ ray of 23.87 keV. The splitting has the sign of eQVzz, for the excited level's tabulated quadrupole moment Q of −132 mb (Stone, IAEA, INDC(NDS)-0833, 2021). A site's number counts its element's sites in the structure's order.", "The isomer shift is against CaSnO₃ or SnO₂, from the density at the nucleus by a straight line that is fitted to the measured shifts of 27 sites. How well it ranks similar crystals hasn't been tested.", "Spin–orbit coupling is left out, which can move the gradients at and beside Sn. In our tests it moved some heavy elements' by next to nothing, and Bi's in Bi₂Se₃ by over half."], "caution": "The crystal's structure or ground state is in some doubt; see the notes after the results.", "values": {"sites": {"Sn1": {"isomer_shift_mm_per_s": 2.13, "quadrupole_splitting_mm_per_s": 1.71, "Vzz_1e21_V_per_m2": -18.9, "asymmetry": 0.75, "Vzz_axis": "at 62° to its shortest bond (to Ag)"}, "Sn2": {"isomer_shift_mm_per_s": 1.88, "quadrupole_splitting_mm_per_s": -0.55, "Vzz_1e21_V_per_m2": 6.63, "asymmetry": 0.25, "Vzz_axis": "towards a neighbouring Sn"}}, "mean_isomer_shift_mm_per_s": 2.01}, "structure": {"cell": {"a": 11.775, "b": 4.706, "c": 9.645, "beta": 113.03}, "sites": [["La", "4i", 0.1909, 0, 0.1843], ["Ag", "4i", 0.0712, 0, 0.7626], ["Ag", "4i", 0.438, 0, 0.6082], ["Sn", "4i", 0.1693, 0, 0.5411], ["Sn", "4i", 0.4222, 0, 0.078]], "relaxed_in": "r²SCAN", "starting_structure": "a calculated one from the Alexandria database"}, "ground_state": {"method": "r²SCAN", "program": "dft", "energy_above_hull_meV_per_atom": 32, "magnetic_order": "none"}, "notes_on_the_results": {"notes": ["By Löwdin's projections, Sn1's valence shell holds 1.55 s and 3.02 p electrons, of which the p orbital along the axis of Vzz holds 1.17 electrons, and the two across it 0.92 each on average; Sn2's valence shell holds 1.41 s and 3.13 p electrons, of which the p orbital along the axis of Vzz holds 0.91 electrons, and the two across it 1.11 each on average. These counts move charge from anions to cations, so they compare only between sites with like neighbours, and to about 0.03 electron. In our tests such counts followed large changes of a gradient, but not always those of about 10%. In a few test crystals an s electron was worth about +3.6 mm/s of shift, and a p electron −0.4.", "The remaining notes are on the crystal's structure and ground state.", "Another structure of this formula, one built by analogy with a form of LaAg₂Ge₂, in space group I4/mmm, lies 32 meV per atom below the crystal."]}, "run_times": {"this_property": ["r²SCAN single point with electric field gradients, 2 runs (10 atoms): 26 s (810 k-points) and 71 s (1,728 k-points) on 16 vCPUs (Intel Xeon).", "r²SCAN single point (10 atoms, 480 k-points): 24 s on 16 vCPUs (Intel Xeon).", "Together these used 32 vCPU-minutes."]}}